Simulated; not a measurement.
{"formula": "ZnSiO3", "space_group": "R-3", "property": "phonon spectrum", "method": {"name": "harmonic phonons by finite displacements in r²SCAN", "program": "The DFT code for the forces and phonopy 4.13 for the interpolation, with our own scripts for the force constants and sums", "known_error": "In our tests of r²SCAN on insulators without moments, the highest optical frequency at Γ, without any longitudinal shift, was typically 1.3% from the measured one (91 crystals) and the entropy at 298 K 1.2% (62), with nine in ten within about 6 and 4%, but one soft polar mode was 30% too low."}, "notes": ["The force constants are from frozen waves at 8 distinct wavevectors, on a superlattice that is at least 14 Å across.", "The LO–TO splitting is from Born charges and ε∞ found by perturbation theory with r²SCAN.", "The optical frequencies at Γ are without the shift of the longitudinal modes.", "The sums over the modes are given whether or not the crystal survives to each temperature, and leave out anharmonicity and thermal expansion.", "An instability between the calculated wavevectors could be missed, as could a weak one to a uniform strain.", "The Debye temperature is that of a Debye spectrum with the same mean frequency, and can lie far from the usual one, which rests on the sound waves.", "The dispersion's lines are in the reciprocal axes of the conventional cell, and run from Γ up to the wave that doubles the primitive cell. A point with * is interpolated, which is least sure for the lowest branches, and can make a real mode imaginary. At ζ = 0 the longitudinal modes have their shift for that direction.", "Wavevectors q are in the reciprocal axes of the conventional cell.", "The remaining notes are on the crystal's structure and ground state.", "The gap in r²SCAN is typically 20 to 30% too narrow, by our tests."], "structure": {"cell": {"a": 4.748, "c": 13.774}, "sites": [["Zn", "6c", 0, 0, 0.132], ["Si", "6c", 0, 0, 0.3397], ["O", "18f", 0.0091, 0.3816, 0.9281]], "relaxed_in": "r²SCAN", "starting_structure": "a calculated one from the Open Quantum Materials Database"}, "values": {"has_imaginary_modes": false, "highest_frequency_cm-1": 918, "optical_frequencies_at_gamma_cm-1": [148, 191, 199, 199, 233, 233, 348, 348, 384, 423, 423, 485, 485, 489, 511, 578, 578, 600, 600, 635, 635, 674, 707, 733, 792, 792, 794], "highest_longitudinal_frequency_at_gamma_cm-1": 918, "frequencies_at_zone_boundary_cm-1": {"q = (0, 0, 3/2)": [73, 73, 135, 152, 152, 237, 246, 265, 265, 349, 349, 378, 423, 423, 494, 495, 500, 500, 566, 566, 603, 603, 654, 654, 674, 731, 783, 783, 792, 918], "q = (1/2, 0, 1/2)": [115, 128, 135, 138, 188, 203, 216, 256, 301, 360, 386, 402, 429, 434, 457, 475, 496, 507, 545, 549, 615, 636, 647, 669, 689, 716, 791, 797, 802, 850], "q = (0, 1/2, 1)": [128, 131, 150, 157, 177, 182, 204, 266, 312, 363, 393, 398, 430, 434, 458, 459, 464, 506, 547, 571, 618, 626, 668, 710, 711, 726, 763, 792, 802, 814]}, "dispersion_cm-1": {"(ζ, 0, 0)": {"ζ = 0": [0, 0, 0, 148, 191, 199, 199, 233, 262, 348, 348, 384, 423, 433, 485, 485, 489, 511, 578, 600, 600, 634, 635, 674, 707, 733, 792, 792, 794, 876], "ζ = 3/4": [95, 127, 138, 159, 180, 199, 234, 249, 289, 335, 351, 380, 441, 452, 461, 477, 510, 534, 541, 556, 594, 627, 668, 673, 690, 739, 779, 788, 797, 858], "ζ = 3/2": [128, 131, 150, 157, 177, 182, 204, 266, 312, 363, 393, 398, 430, 434, 458, 459, 464, 506, 547, 571, 618, 626, 668, 710, 711, 726, 763, 792, 802, 814]}, "(ζ, ζ, 0)": {"ζ = 0": [0, 0, 0, 148, 191, 199, 199, 233, 262, 348, 348, 384, 423, 433, 485, 485, 489, 511, 578, 600, 600, 634, 635, 674, 707, 733, 792, 792, 794, 876], "ζ = 1/3*": [114, 134, 142, 164, 173, 204, 243, 251, 280, 328, 402, 410, 417, 427, 478, 484, 499, 505, 526, 580, 594, 629, 648, 657, 720, 731, 779, 797, 811, 825], "ζ = 1/2": [128, 131, 150, 157, 177, 182, 204, 266, 312, 363, 393, 398, 430, 434, 458, 459, 464, 506, 547, 571, 618, 626, 668, 710, 711, 726, 763, 792, 802, 814]}, "(0, 0, ζ)": {"ζ = 0": [0, 0, 0, 148, 199, 199, 233, 233, 311, 348, 348, 384, 423, 423, 485, 485, 489, 514, 578, 578, 600, 600, 635, 635, 674, 728, 792, 792, 794, 918], "ζ = 3/4*": [43, 43, 132, 150, 174, 174, 254, 254, 294, 347, 347, 382, 423, 423, 490, 493, 493, 506, 574, 574, 601, 601, 644, 644, 673, 729, 787, 787, 793, 917], "ζ = 3/2": [73, 73, 135, 152, 152, 237, 246, 265, 265, 349, 349, 378, 423, 423, 494, 495, 500, 500, 566, 566, 603, 603, 654, 654, 674, 731, 783, 783, 792, 918]}}, "density_of_states": {"bin_width_cm-1": 50, "percent_of_modes": [0, 1, 9, 8, 6, 4, 5, 6, 6, 11, 6, 7, 6, 7, 5, 9, 4, 1, 0]}, "mean_frequency_cm-1": 464, "mean_frequency_by_element_cm-1": {"Zn": 184, "Si": 508, "O": 542}, "debye_temperature_of_the_mean_frequency_K": 890, "widest_gap_cm-1": 0, "zero_point_energy_meV_per_atom": 86.3, "vibrational_free_energy_meV_per_atom": {"50 K": 86, "100 K": 85, "200 K": 80, "298 K": 68, "600 K": 2, "1000 K": -139}, "vibrational_entropy_J_per_K_mol_atoms": {"50 K": 0.5, "100 K": 2.7, "200 K": 8.3, "298 K": 14.0, "600 K": 27.7, "1000 K": 39.5}, "isochoric_heat_capacity_J_per_K_mol_atoms": {"50 K": 1.5, "100 K": 5.1, "200 K": 11.8, "298 K": 16.5, "600 K": 22.1, "1000 K": 23.9}, "isochoric_specific_heat_at_298_K_J_per_g_K": 0.582, "mean_on_site_force_constant_N_per_m": {"Zn": 165, "Si": 490, "O": 311}, "rms_displacement_along_one_axis_at_298_K_Å": {"Zn": 0.073, "Si": 0.057, "O": 0.065}, "rms_displacement_along_one_axis_at_0_K_Å": {"Zn": 0.041, "Si": 0.039, "O": 0.049}, "rms_displacement_by_axis_at_298_K_Å": {"Zn": {"c": 0.079, "perpendicular to c": 0.07}, "Si": {"c": 0.061, "perpendicular to c": 0.054}, "O": {"c": 0.071, "perpendicular to c": 0.063}}}, "measured": ["Measured on ZnSiO3 (monoclinic, C2/c): heat capacity 84.8 J/(mol K) (298 K).", "Measured on ZnSiO3 (phase not stated): standard entropy 21.4 cal/(mol K) (298 K)."], "ground_state": {"method": "r²SCAN", "program": "dft", "energy_above_hull_meV_per_atom": 115, "magnetic_order": "none"}, "notes_on_the_results": {"notes": ["The zone's boundary is listed only where a wave doubles the cell. The softest mode there has 40% of its kinetic energy on O, 35% on Zn and 26% on Si, and moves the atoms mostly perpendicular to c.", "The spectrum has no gap wider than 6 cm⁻¹.", "The remaining notes are on the crystal's structure and ground state.", "Another structure of this formula, a measured one (COD 2106565) in space group C2/c, lies 88 meV per atom below the crystal."]}, "run_times": {"this_property": ["r²SCAN single point, 48 runs: from 7 s (10 atoms, 128 k-points) to 22 s (20 atoms, 64 k-points) on 4 vCPUs (AMD EPYC), summing to 13 min.", "r²SCAN single point, 60 runs (40 atoms, 32 k-points): 10 to 22 s each on 16 vCPUs (AMD EPYC), summing to 14 min.", "r²SCAN DFPT permittivity and Born charges with their ground state (10 atoms, 100 k-points, further k-points of its own for the field's response): 5 s on 16 vCPUs (AMD EPYC).", "phonopy, phonon spectrum and thermal properties from given force constants (10 atoms): 6 s on 4 vCPUs (AMD EPYC).", "phonopy, phonon density of states from given force constants (10 atoms): 4 s on 4 vCPUs (AMD EPYC).", "phonopy, phonon dispersion from given force constants (10 atoms): 2 s on 4 vCPUs (AMD EPYC).", "Together these used 4.6 vCPU-hours."]}}